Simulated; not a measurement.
{"formula": "La6GeP2Se3", "space_group": "C2/m", "property": "Bader charges", "method": {"name": "r²SCAN+rVV10, with Bader's analysis of the density", "program": "our DFT code", "known_error": "In our tests on over 100 crystals, our DFT code's and VASP's mean charges of an element differed by 0.01 e in the median, and by about 0.3 e at most, in perchlorates, where our DFT code's match a calculation with all the electrons."}, "notes": ["Sites are numbered by element in the order of the structure's list, and are given only where an element's atoms differ by 0.05 e or more.", "A Bader charge is not an oxidation state: in a salt it's usually smaller, and in an alloy it also counts how the atoms share the space.", "Our own script averages the atoms' charges, and gives any maximum of the density on a bond between two like atoms of a non-metal or metalloid to those atoms.", "Electrons between the atoms, as in an electride, count as an atom's unless the density has a maximum there."], "values": {"mean_charges_e": {"La": 1.63, "Ge": -1.87, "P": -1.83, "Se": -1.41}, "charges_of_unlike_sites_e": {"La1": 1.63, "La2": 1.66, "La3": 1.59}, "mean_basin_volumes_Å3": {"La": 23.1, "Ge": 35.2, "P": 32.8, "Se": 34.0}}, "structure": {"cell": {"a": 18.858, "b": 4.307, "c": 8.661, "beta": 103.74}, "sites": [["La", "4i", 0.1644, 0, 0.0922], ["La", "4i", 0.1701, 0, 0.5745], ["La", "4i", 0.4967, 0, 0.7546], ["Ge", "2a", 0, 0, 0], ["P", "4i", 0.3321, 0, 0.6648], ["Se", "2c", 0, 0, 0.5], ["Se", "4i", 0.3332, 0, 0.1678]], "relaxed_in": "r²SCAN+rVV10", "starting_structure": "a calculated one from the Alexandria database"}, "ground_state": {"method": "r²SCAN+rVV10", "program": "our DFT code", "energy_above_hull_meV_per_atom": 2, "magnetic_order": "none"}, "run_times": {"this_property": ["Our DFT code, r²SCAN+rVV10 single point with Bader charges (12 atoms, 288 k-points): 26 s on 16 vCPUs (AMD EPYC)."]}}